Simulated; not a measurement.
{"film": "amorphous GeSe", "guest": "Sc", "method": "Plane-wave PAW DFT in our DFT code, at Γ, in fixed periodic cells with one added atom of the guest. Many starts were proposed by a learned potential, and r²SCAN found every structure here, with a cutoff of 330 eV, coarse grids and a held total spin. Energies are single points at those structures, with a free spin and the program's search for lower electronic states, in r²SCAN, r²SCAN+rVV10 and PBEsol at 570 eV, and in HSE06 and DD-PBE0 at 510 eV. (The cutoffs are smooth, and the program's warnings quote their upper ends, 10% higher.) Another method may prefer another site, spin or path than r²SCAN's. DD-PBE0 is PBE0 with 1/ε∞ of exact exchange, here 0.11. A full shell with a wide gap was tested for a magnetic state only in r²SCAN. There is no spin–orbit coupling, and no thermal or zero-point term. A cell's highest filled and lowest empty Kohn–Sham levels are given where they lie at the guest, shifted for its images, which can put them outside the gap.", "cells": "The film is modelled by 6 periodic cells, with no surface, which were chosen from 10 for a low energy and a wide gap. First a learned NEP potential quenched them from the melt at a median rate of about 0.5 K/ps under 0.3 GPa, and the learned PET-MAD-S 1.6 annealed those. r²SCAN, in an earlier build of our DFT code, then aged each by keeping whichever of over 100 local disturbances lowered it, and r²SCAN+rVV10 relaxed it to zero stress. This record uses 2 of them.", "check_against_measurements": "We found no measured energy of solution or charge level to check these against. In As₂Se₃, cells with Cu, Ag or Au are stablest at −1 at mid-gap, while tracers of all three drift as about +1 in the real glass. In HSE06, +1 lies under 0.1 eV higher (4% of the gap or less). The guest's Bader charge is nearly the same at both, so the glass holds the two further electrons. Ten ions' bonds in silica, two silicate glasses and As₂Se₃ were a mean of 3.7% from those in X-ray absorption, and mostly too long, which missed our mark of 3%. The measured ions have compensating charges nearby, which these lack, and six are in a glass of another composition.", "known_errors": "Cells scatter by a median 0.14 eV, and in 10 trials another seed's first search moved the stablest energy by a mean of 0.15 eV (each about 6% of a typical one), and at worst by 0.65 eV. In cells four times as large, 9 energies at charge +1 moved by a mean of 0.02 eV (about 1%), 16 at +2 by 0.10 eV (2%), and 10 at higher charges by 0.25 eV (5%), and at worst by 0.53 eV. About a tenth of charged sites have a potential that is centred away from the guest, and can be further off. VASP's r²SCAN, at the same structures, differed from 21 energies of solution by a mean of 0.04 eV (1.5%). A search twice as hard found a site over 0.1 eV lower for 16 of 81 charges, and ended that much higher for 3. Real films have rarer and deeper sites, and other defects, than a few small cells do, and their density may differ.", "film_alone": {"atoms_in_a_cell": {"Ge": 52, "Se": 52}, "density_g_per_cm3": 4.72, "r²SCAN_permittivity_at_Γ_as_a_median_of_three_cells": {"static": 15.19, "optical": 8.98}, "gap_at_Γ_eV": {"r²SCAN": 0.98, "r²SCAN+rVV10": 0.97, "PBEsol": 0.78, "HSE06": 1.33, "DD-PBE0": 1.3}}, "definitions": "An energy of solution is that of moving one atom from its own crystal (hcp Sc, relaxed in each semilocal method on a dense mesh), or from the vacuum, to the lowest site found in a cell. Any electrons go to or from the middle of that method's gap. A real contact sets another Fermi level, and each eV higher adds the charge × 1 eV, so a negative energy needn't mean that the metal dissolves. A charge is the whole cell's, and needn't be the guest's oxidation state. Its images are corrected by Kumagai and Oba's scheme. Charges from 0 to +3 were tried. A learned potential relaxed over 100 starts in a cell, in its voids and its bonds, and at each charge r²SCAN relaxed the lowest few and some others. The guest replaces no atom, so a slow reaction with the film could end lower. A charge has values only if r²SCAN leaves no loose electron, hole or spin in the film in at least half of the cells, though the film's own bonds may take up or give a pair of electrons. A level under 0 or over the gap lies in a band. Two of the film's atoms count as bonded up to 0.33 Å over their covalent radii's sum, unless both are Si, Ge, B or P and they share two or more N, O or C neighbours. A bond is listed as broken or made only if their distance also changes by over 0.5 Å, and a metal's contacts with metals, Si or Ge aren't listed.", "stablest_charge_at_mid-gap": {"r²SCAN": "+1", "r²SCAN+rVV10": "+1", "PBEsol": "+1", "HSE06": "+1", "DD-PBE0": "+1"}, "its_mean_energy_of_solution_eV": {"from_its_crystal": {"r²SCAN": -3.19, "r²SCAN+rVV10": -3.33, "PBEsol": -3.19}, "from_the_free_atom": {"r²SCAN": -7.2, "r²SCAN+rVV10": -7.53, "PBEsol": -7.72, "HSE06": -6.75, "DD-PBE0": -6.91}}, "references'_moments_μB": {"the_free_atom": 1.0, "an_atom_of_its_crystal": {"r²SCAN": 0.7, "r²SCAN+rVV10": 0.7, "PBEsol": 0.0}}, "mean_charge_levels_over_the_valence_edge_eV": {"r²SCAN": {"+3/+1": 0.07}, "r²SCAN+rVV10": {"+3/+1": 0.06}, "PBEsol": {"+3/+1": 0.08}, "HSE06": {"+3/+1": 0.25}, "DD-PBE0": {"+3/+1": 0.3}}, "methods_agree_on": {"the_stablest_charge": true, "the_sign_from_its_crystal": true, "the_sign_from_the_free_atom": true}, "by_charge": {"+1": {"mean_from_its_crystal_eV": {"r²SCAN": -3.19, "r²SCAN+rVV10": -3.33, "PBEsol": -3.19}, "mean_from_the_free_atom_eV": {"r²SCAN": -7.2, "r²SCAN+rVV10": -7.53, "PBEsol": -7.72, "HSE06": -6.75, "DD-PBE0": -6.91}, "r²SCAN_lowest_sites": {"cell 1": {"from_its_crystal_eV": -3.34, "charge_correction_in_that_eV": 0.06, "film's_bonds_changed": {"broken": {"Ge–Se": 5, "Ge–Ge": 1}, "made": {"Ge–Se": 3, "Ge–Ge": 2}}, "neighbours_Å": "Se 2.70, Se 2.73, Se 2.73, Se 2.73, Se 2.77, Se 2.79", "guest's_Bader_charge_e": 1.8, "cell's_moment_μB": 0, "atoms_within_3.6_Å_of_the_guest_xyz": "Se -1.29 0.60 2.29; Se 1.01 -1.98 1.59; Se -2.16 -1.28 -1.07; Se 1.97 1.81 0.53; Se 1.42 -0.54 -2.32; Se -0.81 2.14 -1.60"}, "cell 2": {"from_its_crystal_eV": -3.05, "charge_correction_in_that_eV": 0.06, "film's_bonds_changed": {"broken": {"Ge–Se": 7, "Ge–Ge": 1}, "made": {"Ge–Se": 6}}, "neighbours_Å": "Se 2.64, Se 2.65, Se 2.71, Se 2.79, Se 2.80, Ge 2.97", "guest's_Bader_charge_e": 1.76, "cell's_moment_μB": 0, "atoms_within_3.6_Å_of_the_guest_xyz": "Se 2.38 -0.18 1.14; Se 0.27 2.62 0.23; Se 0.33 -2.65 0.45; Se -2.65 0.30 -0.84; Se 0.35 -1.18 -2.52; Ge -1.41 -0.66 2.53"}}}, "+3": {"mean_from_its_crystal_eV": {"r²SCAN": -2.35, "r²SCAN+rVV10": -2.48, "PBEsol": -2.56}, "mean_from_the_free_atom_eV": {"r²SCAN": -6.36, "r²SCAN+rVV10": -6.68, "PBEsol": -7.09, "HSE06": -5.93, "DD-PBE0": -6.2}, "r²SCAN_lowest_sites": {"cell 1": {"from_its_crystal_eV": -2.1, "charge_correction_in_that_eV": 0.79, "film's_bonds_changed": {"broken": {"Ge–Se": 2, "Ge–Ge": 1}, "made": {"Ge–Se": 3}}, "neighbours_Å": "Se 2.71, Se 2.71, Se 2.75, Se 2.79, Se 2.80, Se 2.86", "guest's_Bader_charge_e": 1.81, "cell's_moment_μB": 0, "atoms_within_3.6_Å_of_the_guest_xyz": "Se -2.24 -1.34 -0.73; Se -1.19 0.80 2.31; Se 0.95 -0.66 -2.49; Se 1.20 -1.85 1.71; Se -1.00 2.18 -1.44; Se 2.11 1.88 0.40"}, "cell 2": {"from_its_crystal_eV": -2.59, "charge_correction_in_that_eV": 0.57, "film's_bonds_changed": {"broken": {"Ge–Ge": 2, "Ge–Se": 8}, "made": {"Ge–Se": 6, "Ge–Ge": 1}}, "neighbours_Å": "Se 2.60, Se 2.66, Se 2.70, Se 2.78, Se 2.81, Se 2.84", "guest's_Bader_charge_e": 1.78, "cell's_moment_μB": 0, "atoms_within_3.6_Å_of_the_guest_xyz": "Se 0.27 2.50 0.64; Se 1.82 -0.40 1.90; Se -0.02 -1.82 -2.00; Se -0.79 -2.28 1.39; Se -2.78 0.04 -0.40; Se 1.63 1.25 -1.96"}}}}, "charges_with_no_value": {"0": "In r²SCAN a hole lies in the film, or in a new bond between its anions, in most or all of the cells.", "+2": "In r²SCAN a hole lies in the film, or in a new bond between its anions, in most or all of the cells."}, "run_times": ["the guest's starting places, by geometry alone, 2 runs: 8 to 9 s each on 4 vCPUs (AMD EPYC 9755).", "relaxations with a learned potential, and not DFT, 16 runs (105 atoms): 5 to 22 s each on one shared H100.", "relaxations at each charge, in r²SCAN at the searches' cutoff, in our DFT code, 2 runs (105 atoms): 132 to 145 s each on one H100.", "single points in r²SCAN, then r²SCAN+rVV10, then PBEsol, with the search for lower states, in our DFT code, 6 runs (104 to 105 atoms): 242 to 706 s each on 8 vCPUs (AMD EPYC, AMD EPYC 9755).", "single points in HSE06, then DD-PBE0, with the search for lower states, in our DFT code, 2 runs (104 atoms): 42 to 49 s each on one H200.", "single points in HSE06, then DD-PBE0, with the search for lower states, in our DFT code, 4 runs (105 atoms): 46 to 63 s each on one H100.", "relaxations of the film with the guest taken out, in r²SCAN at the searches' cutoff, in our DFT code, 2 runs (104 atoms): 604 to 691 s each on 4 vCPUs (AMD EPYC 9755).", "single points in r²SCAN, with the search for lower states, in our DFT code, 2 runs (104 atoms): 408 to 446 s each on 8 vCPUs (AMD EPYC 9755).", "relaxations at each charge, in r²SCAN at the searches' cutoff, in our DFT code (105 atoms): 290 s on 4 vCPUs (AMD EPYC 9755).", "the free atom in r²SCAN, in our DFT code (1 atoms): 70 s on 8 vCPUs (AMD EPYC).", "the free atom in r²SCAN+rVV10, in our DFT code (1 atoms): 98 s on 8 vCPUs (AMD EPYC).", "the free atom in PBEsol, in our DFT code (1 atoms): 54 s on 8 vCPUs (AMD EPYC).", "the free atom in HSE06, in our DFT code (1 atoms): 101 s on 8 vCPUs (AMD EPYC).", "the free atom in DD-PBE0, in our DFT code (1 atoms): 140 s on 8 vCPUs (AMD EPYC 9755).", "the guest's own crystal, relaxed in r²SCAN, in our DFT code (2 atoms): 36 s on 8 vCPUs (AMD EPYC).", "the guest's own crystal, relaxed in r²SCAN+rVV10, in our DFT code (2 atoms): 35 s on 8 vCPUs (AMD EPYC).", "the guest's own crystal, relaxed in PBEsol, in our DFT code (2 atoms): 18 s on 8 vCPUs (AMD EPYC)."]}